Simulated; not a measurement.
{"formula": "MnGe2O6", "space_group": "P4_2/mnm", "property": "relaxed structure and formation energy", "method": {"name": "r²SCAN+U (U = 1.7 eV on Mn)", "program": "dft", "known_error": "On oxides and halides with a U in our tests, it missed measured formation enthalpies by 0.03 eV per atom and volumes by 1% on average. Its competing phases and elements may have used any of our builds. Put on one zero, their energies agreed within 0.13 meV per atom in nine of ten, but about one magnetic run in fifty ended in another state."}, "notes": ["A learned potential took the relaxation's first steps, and DFT finished it. No distortion of lower symmetry was looked for, except any that an order of spins or orbitals brings, so the crystal may be unstable against one.", "The hull is built from a list of measured and predicted phases of these elements, in the same method. Most of those were relaxed by a learned potential and then loosely by DFT, which in a few left the potential's cell as it was.", "The energies of the metals with a U, and of O₂, F₂ and Cl₂, each have a shift that is fitted to measured formation enthalpies.", "A label such as O1 counts that element's sites, in the structure's order.", "The formation energy is relative to Mn's fitted energy, diamond Ge and O₂'s fitted energy.", "In our tests on oxides, the gap in r²SCAN with a U missed measured ones by 0.5 eV on average, and was about as often too wide as too narrow.", "r²SCAN+U can choose the wrong magnetic order, or give one to a crystal that really has none."], "structure": {"cell": {"a": 4.403, "c": 8.645}, "sites": [["Mn", "2a", 0, 0, 0], ["Ge", "4e", 0, 0, 0.3334], ["O", "4f", 0.3065, 0.3065, 0], ["O", "8j", 0.3059, 0.3059, 0.3322]], "relaxed_in": "r²SCAN+U (U = 1.7 eV on Mn)", "before_relaxation": {"source": "a calculated one from the Alexandria database", "space_group": "P4_2/mnm", "cell": {"a": 4.473, "c": 8.787}, "sites": [["Mn", "2a", 0, 0, 0], ["Ge", "4e", 0, 0, 0.3333], ["O", "4f", 0.3077, 0.3077, 0], ["O", "8j", 0.3065, 0.3065, 0.3316]]}}, "values": {"formation_energy_eV_per_atom": -1.89, "energy_above_hull_meV_per_atom": 0, "band_gap_eV": 1.35, "gap_is_direct": false, "least_direct_gap_eV": 1.51, "density_g_per_cm3": 5.87, "volume_Å3_per_atom": 9.31, "magnetic_order": "ferromagnetic", "kind_of_order_is_decided_in_this_method": true, "net_moment_μB_per_formula_unit": 3.0, "dimensions_of_bonding": 3, "is_polar": false, "nearest_neighbours_Å": {"Ge–O": 1.87, "Mn–O": 1.89}, "neighbours": {"Mn": "6 O (4 at 1.89 and 2 at 1.91 Å) [MnO₆ octahedron, angles 80 to 100°]", "Ge": "6 O (2 at 1.87, 2 at 1.88 and 2 at 1.90 Å) [GeO₆ octahedron, angles 80 to 100°]", "O1": "2 Ge at 1.88 Å and 1 Mn at 1.91 Å", "O2": "2 Ge at 1.87 and 1.90 Å and 1 Mn at 1.89 Å"}, "shortest_distances_of_other_pairs_Å": {"Ge–Ge": 2.88, "Mn–Ge": 2.88}, "lowest_mixture_of_other_formulas": [{"formula": "MnGeO4", "space_group": "Cmmm", "share_of_atoms": 0.667, "formation_energy_eV_per_atom": -1.877, "structure_is_by_analogy": true}, {"formula": "GeO2", "space_group": "P4_2/mnm", "share_of_atoms": 0.333, "formation_energy_eV_per_atom": -1.917, "structure_is_from": "the Materials Project"}], "energy_above_that_mixture_meV_per_atom": 0}, "notes_on_the_results": {"notes": ["Through its 6 O, Mn shares edges with 2 Ge, and corners with 8 Ge. Through its 6 O, Ge shares edges with 1 Mn and 1 Ge, and corners with 4 Mn and 4 Ge (Ge–O–Ge 131°).", "Learned potentials relaxed some other structures of this formula and put them higher, and DFT didn't calculate them. The nearest is in space group C2/c, and is estimated to lie about 125 meV per atom higher.", "The relaxed crystal is itself among the listed phases, one from Alexandria.", "The gap depends on the magnetic order: on the k-points of the final runs in r²SCAN+U, an order with opposed spins at +0.8 meV per Mn has a gap about 0.4 eV wider than the given order's.", "Occupations of the d shells' natural orbitals, out of 1 for each spin, with U = 1.7 eV on Mn: Mn, majority 0.99 × 3, 0.49, 0.46 and minority 0.33, 0.31, 0.15, 0.14, 0.06.", "The band gap runs from the top of the valence bands at Γ in the minority spin to the bottom of the conduction bands at M in the other. The least direct gap within one spin lies at Γ."]}, "run_times": {"relaxation_and_ground_state": ["The learned potential PET-OMat, first guess at the structure, which DFT may not use (18 atoms): 8 s on 4 vCPUs (Intel Xeon).", "r²SCAN+U single point, 12 runs: from 9 s (18 atoms, 75 k-points, light settings) to 2.3 min (36 atoms, 108 k-points, spin-polarised) on 4 vCPUs, summing to 6.5 min.", "r²SCAN+U single point (72 atoms, 64 k-points, spin-polarised, light settings): 5 s on one H100 GPU.", "r²SCAN+U relaxation (18 atoms, 75 k-points, spin-polarised, 6 steps): 11 s on 4 vCPUs (Intel Xeon 6975P-C).", "r²SCAN+U single point with band energies, 5 runs (18 atoms, 216 k-points, spin-polarised): from 18 s (bands at 13 k-points) to 66 s (bands at 12 k-points) on 4 vCPUs, summing to 3.0 min.", "r²SCAN+U single point with band energies (18 atoms, 216 k-points, bands at 6 k-points, spin-polarised): 25 s on 16 vCPUs (AMD EPYC).", "Together these used 46 vCPU-minutes and 5 s of an H100."]}}